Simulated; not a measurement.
{"title": "The residual resistivity of NiAl (CsCl type) with P on sites of Al, 2.8 for each 100 of all its sites, which is 6% of its Al sites", "composition, at.%": {"Ni": 50.0, "Al": 47.2, "P": 2.8}, "the perfect crystal": "NiAl (CsCl type), Pm-3m (221)", "series": ["The residual resistivity of NiAl (CsCl type) with P on sites of Al", "The residual resistivity of NiAl (CsCl type) with defects, about 3 for each 100 of all the crystal's sites", "The residual resistivity of aluminides with P on sites of Al, about 3 for each 100 of all the crystal's sites"], "method": "The Kubo–Greenwood formula, summed by our own script on the levels and velocities of plane-wave PAW DFT in VASP 6.6.1, in r²SCAN, PBEsol and LDA, all on structures that PBEsol relaxed at 400 eV on 2×2×2 k-points. Each method has one self-consistent run on each cell, on 8 other inequivalent k-points, at 400 eV, with a Gaussian smearing of 0.1 eV and the PBE PAW datasets Al, P and Ni. These cells have no spin, since PBEsol, begun with parallel moments, had kept none over 0.15 μB by the end of its relaxation, though its iterations can lose weak ones. A periodic cell conducts perfectly by itself, so each one's conductivity, as a mean over directions, was summed with an added scattering rate η of 0.1 to 0.5 eV (a Lorentzian's half width), and fitted to 1/(ρ + aη) + cη. The result is the cells' mean ρ, and the extrapolation is our own. The atoms are at rest, so it leaves out phonons, as well as grain boundaries, surfaces, spin–orbit coupling and localisation beyond the cell.", "structures found by": "Three supercells of different shapes each had 106 Ni and 106 Al sites. In each, 6 random Al atoms were replaced by P. Each cell was shaken and relaxed on the learned potential PET-MAD, and PBEsol then relaxed its atoms and its cell. The disorder is frozen in, and wasn't annealed. We didn't calculate whether the crystal would hold so much, or would hold it in this form, so a real film may instead have other defects, clusters or a second phase.", "our tests": "We compared about 680 of our results with about 3 defects for each 100 sites, in PBEsol, with the dilute limit by another method and program, which they needn't match exactly. In hosts with ample carriers, about 530 defects with no spin gave a median of 0.99 times that limit, with four fifths between 0.78 and 1.22 times, and all between 0.3 and 2.5. Another 70 weak scatterers, whose limit is under 5 µΩ·cm, gave 0.8 to 2.3 times, and 34 that were run with spin 0.2 to 1.9. In semimetals and other hosts with few carriers, 46 gave 0.1 to 3.3 times. That leaves out the cases that we call unresolved and ten whose guests lay in another place, and no larger amount was compared. The functionals share these errors, so their spread is no bound on them.", "lab check": "This method narrowly passed its lab check on crystals. r²SCAN (or PBEsol, for three with moments) was off by a factor of 1.32 on average, where our limit for passing is 1.35, against the measured residual resistivities of 21 crystals with 2 to 26% of vacancies or solutes. It gave 0.6 to 1.3 times the measured value, but 3.5 times for one nitride whose perfect crystal is unstable. It put in the right order all ten pairs that differ only in amount, and whose measured values differ by over 20%. None had interstitials or exchanged atoms, and none was of NiAl, TiN, Ru, Mo, Rh or Ir.", "results": {"r²SCAN": {"the residual resistivity, in µΩ·cm": 7.2, "the same from each cell alone, µΩ·cm": [7.9, 7.1, 6.6], "the same from η of 0.2 to 0.6 eV, µΩ·cm": 8.0, "the same for the perfect crystal, which should give zero, µΩ·cm": 0.3, "states at the Fermi level, per eV and atom": 0.37, "the perfect crystal's states there": 0.38}, "PBEsol": {"the residual resistivity, in µΩ·cm": 7.2, "the same from each cell alone, µΩ·cm": [7.9, 7.3, 6.5], "the same from η of 0.2 to 0.6 eV, µΩ·cm": 8.0, "the same for the perfect crystal, which should give zero, µΩ·cm": 0.3, "states at the Fermi level, per eV and atom": 0.38, "the perfect crystal's states there": 0.39}, "LDA": {"the residual resistivity, in µΩ·cm": 7.3, "the same from each cell alone, µΩ·cm": [7.9, 7.5, 6.5], "the same from η of 0.2 to 0.6 eV, µΩ·cm": 8.1, "the same for the perfect crystal, which should give zero, µΩ·cm": 0.3, "states at the Fermi level, per eV and atom": 0.38, "the perfect crystal's states there": 0.39}}, "the methods' range, as % of their mean": 1, "the resistivity over the number of defects for each 100 of all the sites, µΩ·cm": {"r²SCAN": 2.5, "PBEsol": 2.5, "LDA": 2.6}, "each element's rough share of the states at the Fermi level within the atoms' spheres, in r²SCAN, %": {"Ni": 90, "Al": 8, "P": 1}, "the relaxed cells, in PBEsol": {"density, g/cm³": 6.12, "the perfect crystal's density, g/cm³": 6.1, "swelling over the perfect crystal with as many sites, % by volume (unsure by 0.5 points or more)": -0.1, "the largest principal strain of any cell against the perfect crystal, at equal volumes, % (unsure by up to 2 points)": 0.3, "rms move of the atoms from their sites, Å": 0.07, "shortest and typical distance from an atom of the first element to the nearest of the second, Å": {"P–P": [3.07, 4.41], "P–Al": [2.79, 2.87], "P–Ni": [2.28, 2.33], "Al–Al": [2.75, 2.82], "Al–Ni": [2.4, 2.46], "Ni–Ni": [2.55, 2.82]}}, "the first cell": {"vectors, Å": [[0.001, -11.465, 5.7], [2.854, -5.724, -11.384], [14.293, 2.866, 2.851]], "atoms, Å": [["Al", 4.31, -10.09, -7.08], ["Al", 4.28, -15.79, -4.25], ["Al", 4.3, -12.89, -4.26], ["Al", 4.28, -12.88, -1.42], ["Al", 4.24, -10.01, -4.28], ["Al", 4.32, -10.0, -1.45], ["Al", 4.3, -10.02, 1.43], ["Al", 4.23, -10.04, 4.28], ["Al", 4.22, -7.16, -4.21], ["Al", 4.3, -7.16, -1.46], ["Al", 4.3, -7.17, 1.45], ["Al", 4.3, -7.18, 4.3], ["Al", 4.28, -4.24, -7.09], ["Al", 4.36, -4.31, -4.28], ["Al", 4.3, -4.32, -1.46], ["Al", 4.27, -4.28, 1.44], ["Al", 7.12, -10.0, -7.15], ["Al", 4.29, -12.88, 1.43], ["Al", 4.28, -1.45, -1.45], ["Al", 4.31, -1.41, 1.43], ["Al", 7.15, -15.81, -4.23], ["Al", 7.19, -13.01, -4.25], ["Al", 7.16, -12.89, -1.43], ["Al", 7.14, -10.0, -1.39], ["Al", 7.14, -10.02, 1.38], ["Al", 7.22, -7.16, -7.15], ["Al", 7.14, -7.18, -1.37], ["Al", 7.14, -7.17, 1.47], ["Al", 7.12, -7.08, 4.31], ["Al", 9.99, -12.91, -4.25], ["Al", 7.07, -4.31, -7.1], ["Al", 7.15, -4.24, -4.3], ["Al", 7.14, -4.32, -1.42], ["Al", 7.14, -4.31, 1.43], ["Al", 9.98, -10.01, -7.07], ["Al", 7.16, -12.88, 1.42], ["Al", 7.14, -1.5, -1.42], ["Al", 7.14, -1.41, 1.43], ["Al", 9.99, -7.25, -7.07], ["Al", 10.0, -4.3, -9.95], ["Al", 9.99, -12.81, -1.44], ["Al", 10.06, -10.0, -4.26], ["Al", 9.98, -10.0, -1.44], ["Al", 9.99, -10.02, 1.44], ["Al", 10.06, -10.03, 4.28], ["Al", 10.05, -7.17, -4.28], ["Al", 9.98, -7.17, -1.43], ["Al", 9.99, -7.18, 1.46], ["Al", 10.0, -7.18, 4.28], ["Al", 12.83, -12.93, -4.26], ["Al", 10.0, -4.29, -4.2], ["Al", 9.98, -4.31, -1.41], ["Al", 10.0, -4.3, 1.44], ["Al", 10.02, -4.3, 4.28], ["Al", 9.98, -1.41, -4.27], ["Al", 9.97, -1.42, -1.41], ["Al", 9.96, -1.4, 1.44], ["Al", 12.86, -7.14, -7.11], ["Al", 9.98, 1.43, 1.43], ["Al", 12.85, -12.9, -1.42], ["Al", 12.89, -10.03, -4.26], ["Al", 12.86, -10.03, -1.41], ["Al", 12.88, -10.05, 1.44], ["Al", 12.88, -10.05, 4.27], ["Al", 12.86, -7.14, -4.27], ["Al", 12.86, -7.16, -1.4], ["Al", 12.86, -7.16, 1.43], ["Al", 12.87, -7.16, 4.27], ["Al", 12.87, -7.17, 7.12], ["Al", 12.92, -4.29, -7.11], ["Al", 12.84, -4.27, -4.26], ["Al", 12.85, -4.27, -1.41], ["Al", 12.87, -4.27, 1.42], ["Al", 12.86, -4.29, 4.28], ["Al", 15.72, -10.03, -4.26], ["Al", 12.84, -1.44, -4.28], ["Al", 12.79, -1.43, -1.42], ["Al", 12.87, -1.43, 1.42], ["Al", 12.89, -1.41, 4.3], ["Al", 12.89, 1.41, 1.4], ["Al", 15.74, -4.3, -7.1], ["Al", 15.74, -12.92, -1.41], ["Al", 15.71, -10.03, -1.41], ["Al", 15.73, -10.04, 1.44], ["Al", 1.44, -12.83, 1.41], ["Al", 15.73, -7.15, -4.25], ["Al", 15.72, -7.16, -1.43], ["Al", 1.42, -10.02, -1.42], ["Al", 1.43, -10.01, 1.41], ["Al", 1.42, -10.04, 4.27], ["Al", 15.65, -4.28, -4.25], ["Al", 15.7, -4.36, -1.43], ["Al", 1.43, -7.14, -1.43], ["Al", 1.43, -7.16, 1.43], ["Al", 4.3, -12.9, -7.08], ["Al", 15.73, -1.44, -4.33], ["Al", 1.44, -4.3, -1.36], ["Al", 1.44, -4.29, 1.45], ["Al", 1.44, -1.45, -1.46], ["Al", 4.29, -7.17, -10.02], ["P", 4.29, -7.15, -7.08], ["P", 7.12, -10.12, -4.25], ["P", 7.14, -10.04, 4.27], ["P", 7.18, -7.03, -4.32], ["P", 10.01, -4.29, -7.09], ["P", 1.43, -4.31, -4.29], ["Ni", 2.86, -11.47, -8.51], ["Ni", 0.01, -0.02, -0.03], ["Ni", 2.86, -14.34, -5.68], ["Ni", 2.86, -14.31, -2.85], ["Ni", 2.85, -11.48, -5.68], ["Ni", 2.86, -11.45, -2.84], ["Ni", 2.88, -11.43, -0.01], ["Ni", 2.86, -11.45, 2.84], ["Ni", 2.95, -8.52, -8.44], ["Ni", 2.94, -8.5, -5.77], ["Ni", 2.83, -8.61, -2.83], ["Ni", 2.89, -8.57, -0.01], ["Ni", 2.85, -8.59, 2.85], ["Ni", 2.94, -5.82, -8.44], ["Ni", 2.84, -5.72, -5.68], ["Ni", 2.76, -5.64, -2.94], ["Ni", 2.88, -5.73, 0.01], ["Ni", 2.87, -5.76, 2.86], ["Ni", 2.78, -2.96, -5.62], ["Ni", 2.8, -2.95, -2.94], ["Ni", 2.88, -2.86, -0.01], ["Ni", 2.86, -0.01, -0.01], ["Ni", 5.71, -14.36, -5.65], ["Ni", 5.71, -14.34, -2.83], ["Ni", 5.79, -11.43, -5.61], ["Ni", 5.79, -11.4, -2.92], ["Ni", 5.71, -11.45, -0.02], ["Ni", 5.78, -11.4, 2.92], ["Ni", 5.64, -8.5, -8.44], ["Ni", 5.72, -8.5, -5.68], ["Ni", 5.88, -8.57, -3.05], ["Ni", 5.7, -8.59, 0.03], ["Ni", 5.78, -8.66, 2.94], ["Ni", 5.79, -8.7, 5.61], ["Ni", 5.62, -5.82, -8.45], ["Ni", 5.69, -5.86, -5.7], ["Ni", 5.82, -5.81, -2.93], ["Ni", 5.7, -5.75, 0.01], ["Ni", 5.7, -5.71, 2.87], ["Ni", 5.72, -2.81, -5.7], ["Ni", 5.73, -2.86, -2.86], ["Ni", 5.7, -2.88, -0.01], ["Ni", 5.73, -2.87, 2.82], ["Ni", 5.77, 0.06, -0.08], ["Ni", 8.64, -14.44, -2.73], ["Ni", 8.49, -11.37, -5.6], ["Ni", 8.51, -11.38, -2.92], ["Ni", 8.57, -11.44, 0.0], ["Ni", 8.49, -11.4, 2.92], ["Ni", 8.37, -8.62, -5.51], ["Ni", 8.45, -8.57, -2.97], ["Ni", 8.58, -8.58, 0.02], ["Ni", 8.49, -8.67, 2.94], ["Ni", 8.49, -8.66, 5.62], ["Ni", 8.67, -5.66, -8.41], ["Ni", 8.61, -5.68, -5.7], ["Ni", 8.51, -5.8, -2.93], ["Ni", 8.57, -5.75, 0.03], ["Ni", 8.56, -5.73, 2.88], ["Ni", 8.65, -2.92, -5.76], ["Ni", 8.57, -2.85, -2.84], ["Ni", 8.56, -2.88, 0.03], ["Ni", 8.57, -2.86, 2.86], ["Ni", 8.49, 0.08, -0.09], ["Ni", 11.35, -14.39, -2.75], ["Ni", 11.44, -11.46, -5.67], ["Ni", 11.44, -11.45, -2.85], ["Ni", 11.42, -11.45, 0.01], ["Ni", 11.42, -11.47, 2.84], ["Ni", 11.48, -8.6, -5.68], ["Ni", 11.46, -8.58, -2.84], ["Ni", 11.41, -8.59, 0.01], ["Ni", 11.45, -8.61, 2.85], ["Ni", 11.45, -8.61, 5.71], ["Ni", 11.36, -5.66, -8.44], ["Ni", 11.34, -5.66, -5.75], ["Ni", 11.43, -5.73, -2.83], ["Ni", 11.43, -5.72, 0.02], ["Ni", 11.43, -5.74, 2.86], ["Ni", 11.44, -5.75, 5.7], ["Ni", 11.34, -2.93, -5.75], ["Ni", 11.39, -2.85, -2.84], ["Ni", 11.4, -2.85, 0.02], ["Ni", 11.43, -2.85, 2.85], ["Ni", 11.41, 0.0, 0.02], ["Ni", 11.45, 0.0, 2.84], ["Ni", 14.31, -14.33, -2.85], ["Ni", 14.29, -11.48, -2.84], ["Ni", 14.29, -11.48, 0.0], ["Ni", 14.38, -11.55, 2.92], ["Ni", 14.3, -8.57, -5.68], ["Ni", 14.3, -8.59, -2.83], ["Ni", 14.28, -8.61, 0.02], ["Ni", 14.29, -8.59, 2.85], ["Ni", 14.3, -8.59, 5.69], ["Ni", 14.29, -5.72, -5.68], ["Ni", 14.26, -5.73, -2.84], ["Ni", 14.28, -5.73, 0.01], ["Ni", 14.29, -5.7, 2.84], ["Ni", 14.29, -5.73, 5.7], ["Ni", 14.28, -2.86, -5.7], ["Ni", 14.35, -2.78, -2.77], ["Ni", 14.36, -2.78, -0.08], ["Ni", 14.29, -2.86, 2.87], ["Ni", 14.38, -0.08, -0.08], ["Ni", 14.3, -0.01, 2.85]]}, "run_times": ["relaxations with the learned potential PET-MAD, and not DFT, 4 runs (212 atoms): 25 to 38 s each on 4 vCPUs (AMD EPYC).", "PBEsol test for moments, in VASP, 4 runs (212 atoms): 1,622 to 2,671 s each on 32 vCPUs (AMD EPYC).", "PBEsol relaxation, in VASP, 4 runs (212 atoms): 535 to 2,529 s each on 32 vCPUs (AMD EPYC, Intel Xeon).", "r²SCAN single point with optical matrix elements, in VASP, 6 runs (212 atoms): 2,606 to 4,125 s each on 32 vCPUs (AMD EPYC, Intel Xeon).", "PBEsol single point with optical matrix elements, in VASP, 6 runs (212 atoms): 1,229 to 2,186 s each on 32 vCPUs (AMD EPYC, Intel Xeon).", "LDA single point with optical matrix elements, in VASP, 6 runs (212 atoms): 1,559 to 3,003 s each on 32 vCPUs (AMD EPYC, Intel Xeon)."]}